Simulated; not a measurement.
{"formula": "BiSc2TaO8", "space_group": "Cmmm", "property": "infrared spectrum", "method": {"name": "r²SCAN, from the harmonic vibrations at Γ and the Born charges", "program": "dft", "known_error": "In our tests of r²SCAN on 200 measured infrared and Raman lines of 41 crystals, half of the frequencies were within 1.6% and nine in ten within 7%, soft ones worst, but no intensity was compared with a measurement."}, "notes": ["By symmetry, the optical modes are 5Ag + 3B1g + 4B2g + 3B3g, seen in Raman spectra alone; 6B1u + 6B2u + 5B3u, seen in infrared spectra alone; and Au, seen in neither.", "Only a few kinds of bond are examined in naming a mode's motion, so it may also stretch others.", "The lines are at their harmonic, transverse frequencies. Stability away from Γ wasn't calculated. Intensities are areas, averaged over directions and for a mole of the formula as it's written. A relative one has the largest as 100, and is null where symmetry forbids the line. Brackets give the direction of the field that is absorbed. Only the main shares of the kinetic energy are given.", "The values leave out spin–orbit coupling."], "structure": {"cell": {"a": 6.67, "b": 6.898, "c": 6.452}, "sites": [["Bi", "2a", 0, 0, 0], ["Sc", "4l", 0, 0.5, 0.2584], ["Ta", "2d", 0, 0, 0.5], ["O", "4g", 0.3051, 0, 0], ["O", "4h", 0.2951, 0, 0.5], ["O", "8n", 0, 0.1911, 0.2641]], "relaxed_in": "r²SCAN", "starting_structure": "a calculated one from the Alexandria database"}, "values": {"infrared_active_lines": 17, "strongest_line_cm-1": 323, "its_intensity_km_per_mol": 5341, "total_intensity_km_per_mol": 15858, "highest_polar_longitudinal_frequency_cm-1": 747, "lines": [{"frequency_cm-1": 46, "symmetry": "B2u (∥ b)", "relative_intensity": 0, "raman_active": false, "kinetic_energy": "Ta 51%, Bi 48%"}, {"frequency_cm-1": 118, "symmetry": "B1g", "relative_intensity": null, "raman_active": true, "kinetic_energy": "O 100%"}, {"frequency_cm-1": 126, "symmetry": "B1u (∥ c)", "relative_intensity": 8, "raman_active": false, "kinetic_energy": "Sc 46%, O 22%, Bi 16%"}, {"frequency_cm-1": 150, "symmetry": "B3u (∥ a)", "relative_intensity": 2, "raman_active": false, "kinetic_energy": "Ta 49%, Bi 46%"}, {"frequency_cm-1": 176, "symmetry": "B2g", "relative_intensity": null, "raman_active": true, "kinetic_energy": "Sc 80%, O 20%"}, {"frequency_cm-1": 214, "symmetry": "B2u (∥ b)", "relative_intensity": 19, "raman_active": false, "kinetic_energy": "O 88%"}, {"frequency_cm-1": 227, "symmetry": "B3u (∥ a)", "relative_intensity": 46, "raman_active": false, "kinetic_energy": "O 77%, Sc 18%"}, {"frequency_cm-1": 229, "symmetry": "B3g", "relative_intensity": null, "raman_active": true, "kinetic_energy": "Sc 99%"}, {"frequency_cm-1": 240, "symmetry": "B1u (∥ c)", "relative_intensity": 1, "raman_active": false, "kinetic_energy": "Ta 51%, Bi 44%"}, {"frequency_cm-1": 255, "symmetry": "B2u (∥ b)", "relative_intensity": 7, "raman_active": false, "kinetic_energy": "O 96%"}, {"frequency_cm-1": 263, "symmetry": "B1g", "relative_intensity": null, "raman_active": true, "kinetic_energy": "O 100%"}, {"frequency_cm-1": 268, "symmetry": "B2g", "relative_intensity": null, "raman_active": true, "kinetic_energy": "O 85%"}, {"frequency_cm-1": 277, "symmetry": "Au", "relative_intensity": null, "raman_active": false, "kinetic_energy": "O 100%"}, {"frequency_cm-1": 282, "symmetry": "B2u (∥ b)", "relative_intensity": 13, "raman_active": false, "kinetic_energy": "Sc 80%"}, {"frequency_cm-1": 323, "symmetry": "B1u (∥ c)", "relative_intensity": 100, "raman_active": false, "kinetic_energy": "O 65%, Sc 32%"}, {"frequency_cm-1": 335, "symmetry": "B3u (∥ a)", "relative_intensity": 0, "raman_active": false, "kinetic_energy": "Sc 63%, Ta 18%"}, {"frequency_cm-1": 361, "symmetry": "Ag", "relative_intensity": null, "raman_active": true, "kinetic_energy": "Sc 87%"}, {"frequency_cm-1": 384, "symmetry": "B1g", "relative_intensity": null, "raman_active": true, "kinetic_energy": "O 100%"}, {"frequency_cm-1": 413, "symmetry": "B3g", "relative_intensity": null, "raman_active": true, "kinetic_energy": "O 100%", "motion": "stretches Bi–O"}, {"frequency_cm-1": 414, "symmetry": "B2u (∥ b)", "relative_intensity": 3, "raman_active": false, "kinetic_energy": "O 98%", "motion": "stretches Bi–O"}, {"frequency_cm-1": 417, "symmetry": "B2g", "relative_intensity": null, "raman_active": true, "kinetic_energy": "O 99%"}, {"frequency_cm-1": 443, "symmetry": "B2g", "relative_intensity": null, "raman_active": true, "kinetic_energy": "O 96%"}, {"frequency_cm-1": 446, "symmetry": "B1u (∥ c)", "relative_intensity": 0, "raman_active": false, "kinetic_energy": "O 92%"}, {"frequency_cm-1": 460, "symmetry": "B2u (∥ b)", "relative_intensity": 30, "raman_active": false, "kinetic_energy": "O 93%", "motion": "stretches Ta–O"}, {"frequency_cm-1": 484, "symmetry": "B3u (∥ a)", "relative_intensity": 49, "raman_active": false, "kinetic_energy": "O 97%", "motion": "stretches Ta–O"}, {"frequency_cm-1": 508, "symmetry": "B3g", "relative_intensity": null, "raman_active": true, "kinetic_energy": "O 99%", "motion": "stretches Ta–O"}, {"frequency_cm-1": 523, "symmetry": "B1u (∥ c)", "relative_intensity": 0, "raman_active": false, "kinetic_energy": "O 99%"}, {"frequency_cm-1": 555, "symmetry": "Ag", "relative_intensity": null, "raman_active": true, "kinetic_energy": "O 91%", "motion": "stretches Bi–O"}, {"frequency_cm-1": 584, "symmetry": "B3u (∥ a)", "relative_intensity": 15, "raman_active": false, "kinetic_energy": "O 93%", "motion": "stretches Bi–O"}, {"frequency_cm-1": 605, "symmetry": "Ag", "relative_intensity": null, "raman_active": true, "kinetic_energy": "O 99%", "motion": "stretches Ta–O"}, {"frequency_cm-1": 615, "symmetry": "B1u (∥ c)", "relative_intensity": 3, "raman_active": false, "kinetic_energy": "O 97%"}, {"frequency_cm-1": 643, "symmetry": "Ag", "relative_intensity": null, "raman_active": true, "kinetic_energy": "O 96%", "motion": "stretches Bi–O"}, {"frequency_cm-1": 796, "symmetry": "Ag", "relative_intensity": null, "raman_active": true, "kinetic_energy": "O 99%", "motion": "stretches Ta–O"}]}, "ground_state": {"method": "r²SCAN", "program": "dft", "energy_above_hull_meV_per_atom": 59, "magnetic_order": "none"}, "notes_on_the_results": {"notes": ["The Born charges, as means over directions and each element's atoms, are 4.97 for Bi, 4.44 for Sc, 7.21 for Ta and −2.63 for O. A line's dipole needn't follow from the mean Born charges, since their principal values run from 3.74 to 6.50 for Bi, from 4.85 to 8.82 for Ta and from −4.98 to −1.23 for O.", "The remaining notes are on the crystal's structure and ground state.", "At its size, the gap in r²SCAN is typically 20 to 40% too narrow, by our tests, and can be under half the real one."]}, "run_times": {"this_property": ["r²SCAN DFPT Γ-point phonons, permittivity and Born charges with their ground state (12 atoms, 150 k-points, further k-points of its own for the field's response): 61 s on 16 vCPUs (Intel Xeon)."]}}